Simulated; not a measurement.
{"material": "amorphous Zr₆₅Ti₂₂Ta₁₃ oxide", "nominal_atomic_percent": {"O": 67.37, "Ta": 4.24, "Ti": 7.18, "Zr": 21.21}, "how_its_cells_were_made": "The learned potential PET-MAD-S 1.6 cooled 6 melts of about 98 atoms (starting temperature 3300 to 4000 K) at 72 to 88 K/ps, with its pressure corrected to DFT's, to 45% of their starting temperature, and then to 300 K in a few ps. VASP, in r²SCAN+rVV10 without spin, then relaxed each glass's atoms and volume at 0 K. Springs kept the hot anions from pairing. So fast a quench leaves more disorder than a real glass has, and the composition may really crystallise or unmix.", "cell": "Number 6 of 6. One cell's values scatter about the glass's.", "atoms_in_the_cell": {"O": 66, "Ta": 4, "Ti": 7, "Zr": 21}, "structure": {"method": "A learned potential's quench, last relaxed in r²SCAN+rVV10 by our DFT code.", "cubic_cell_side_angstrom": 10.615, "positions_angstrom": {"O": [[1.29, 5.9, 8.35], [8.82, 8.42, 5.34], [8.01, 6.2, 4.2], [8.55, 1.64, 7.1], [7.38, 3.49, 8.49], [5.66, 7.09, 5.19], [6.67, 4.18, 0.89], [6.28, 3.29, 3.4], [3.04, 1.33, 0.14], [1.89, 9.69, 9.18], [8.55, 6.62, 1.73], [10.29, 0.24, 1.15], [0.75, 5.79, 0.55], [2.7, 9.15, 1.32], [7.3, 10.31, 9.17], [2.38, 3.67, 8.85], [4.3, 4.9, 4.16], [9.16, 3.97, 10.51], [9.04, 0.58, 4.21], [9.38, 4.03, 2.51], [0.2, 2.09, 2.88], [6.16, 1.09, 7.34], [3.67, 6.82, 9.81], [8.12, 8.41, 10.54], [3.89, 4.18, 6.7], [0.17, 5.92, 3.95], [5.98, 6.15, 2.39], [9.2, 3.28, 5.07], [4.05, 1.66, 2.78], [10.58, 10.48, 5.94], [5.41, 8.91, 0.13], [5.07, 8.4, 2.74], [7.79, 1.62, 2.03], [7.09, 8.89, 7.02], [3.52, 6.26, 1.86], [4.67, 9.28, 8.3], [0.85, 7.54, 6.18], [0.84, 2.89, 0.41], [4.77, 4.47, 9.34], [2.45, 9.88, 6.61], [0.28, 9.35, 3.57], [1.26, 4.47, 5.94], [3.43, 7.09, 6.85], [10.12, 3.94, 7.87], [0.29, 7.66, 2.07], [8.73, 1.49, 10.01], [4.0, 9.65, 4.83], [4.0, 3.49, 1.01], [9.37, 6.19, 9.5], [1.91, 0.34, 2.81], [0.08, 8.69, 10.6], [5.71, 1.89, 10.12], [6.36, 6.59, 10.5], [3.69, 1.5, 8.07], [6.86, 4.23, 6.03], [6.96, 6.52, 8.09], [6.71, 0.05, 4.92], [1.31, 2.04, 5.1], [2.73, 7.33, 4.03], [9.76, 9.82, 8.18], [1.03, 1.56, 7.88], [8.03, 9.04, 2.71], [1.84, 4.12, 2.78], [9.11, 5.72, 6.57], [4.02, 1.83, 5.61], [5.85, 0.15, 2.21]], "Ta": [[0.95, 10.38, 7.71], [8.56, 3.53, 6.81], [0.34, 0.58, 4.18], [4.58, 6.72, 3.73]], "Ti": [[0.86, 9.48, 1.67], [0.33, 5.83, 6.77], [7.45, 0.13, 3.24], [3.85, 2.48, 9.63], [7.09, 1.55, 8.87], [9.85, 7.09, 0.38], [2.52, 8.13, 5.78]], "Zr": [[2.29, 2.3, 1.82], [3.96, 10.15, 2.93], [4.61, 0.07, 6.64], [1.62, 6.1, 2.41], [5.2, 3.49, 5.22], [3.37, 5.49, 8.19], [4.79, 5.36, 0.57], [7.6, 5.08, 9.69], [7.6, 4.78, 2.82], [3.51, 8.81, 9.99], [5.73, 2.22, 1.66], [7.46, 6.98, 6.14], [2.42, 2.68, 6.76], [0.39, 4.38, 9.66], [0.25, 3.82, 4.13], [8.38, 10.33, 6.21], [9.47, 7.56, 3.63], [6.69, 7.97, 1.5], [6.49, 8.4, 8.96], [9.53, 2.38, 1.14], [9.17, 10.11, 10.08]]}}, "density": {"method": "The volume that VASP's r²SCAN+rVV10 gave after the learned potential's quench.", "known_error": "It was 4% from the measured density (root mean square) in 45 oxide glasses and dense films.", "g_per_cm3": 5.6}, "thermal_conductivity": {"method": "Calculated by the harmonic theory of Allen and Feldman, in r²SCAN+rVV10 without spin, by our plane-wave PAW DFT code. That relaxed the cell's atoms again at its volume, to 0.003 eV/Å, and found its force constants by perturbation theory, at 500 eV and Γ. They were interpolated to 4×4×4 wavevectors, with the long-ranged forces of the Born charges. A mode's diffusivity sums its couplings to the others by the heat flux, and we gave that sum's delta function a Gaussian's standard deviation of 1.2 meV, which is four spacings of the lower half of the modes. The modes have Bose–Einstein statistics, and the structure is frozen at every temperature. Anharmonicity, the long free paths of sound waves, any electrons' heat and a film's interfaces are left out.", "known_error": "It usually reads low, and it failed its check on films. For about 55 bulk oxide glasses at room temperature, it gave a median 0.8 of the measured value, and 0.65 to 1.1 for eight in ten. About a quarter of those were measured as diffusivities, which we multiplied by our own heat capacities. For 19 oxide and nitride films the median was 0.8 too, but that range was 0.5 to 1.6, and it predicted the changes between one laboratory's films no better than assuming none. In–Zn and In–Ga–Zn oxides read 0.45 to 0.75, and no oxide of Hf or Zr could be checked. Other temperatures are nearly unchecked, and the cold values can be much lower still, as Si₃N₄'s was at 100 K.", "at_300_k_w_per_m_k": 1.03, "along_x_y_and_z_at_300_k_w_per_m_k": [1.03, 0.99, 1.08], "by_temperature_w_per_m_k": {"100 K": 0.474, "150 K": 0.686, "200 K": 0.841, "250 K": 0.952, "300 K": 1.03, "400 K": 1.13, "500 K": 1.19, "600 K": 1.22}}, "dielectric_response": {"method": "Perturbation theory in r²SCAN+rVV10 by our DFT code, on a shifted 2×2×2 mesh, with the ions' part from the harmonic modes at Γ. One soft mode can dominate that part in a cell.", "known_error": "These weren't themselves checked against measurements. In 356 oxide cells both constants were a median 2% above those of a method in VASP, whose static constant erred by about 25% against measured oxides. That one was 1.6 to 1.8 times too high for five of nine films with much La or Zr, and only 0.4 to 0.6 of the four highest measured constants, those of Nb₂O₅, SrTa₂O₆, LaLuO₃ and a bismuth borate.", "electronic_dielectric_constant": 4.87, "static_dielectric_constant": 22.5, "mean_born_charges_e": {"O": -2.58, "Ta": 6.16, "Ti": 4.76, "Zr": 5.34}}, "run_times": ["r²SCAN+rVV10 relaxation, perturbation theory with a field and Allen–Feldman sums in our DFT code (98 atoms): 473 s on 16 vCPUs (AMD EPYC)."]}